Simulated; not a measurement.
{"formula": "CsRbCaBr4", "space_group": "I4mm", "property": "relaxed structure and formation energy", "method": {"name": "r²SCAN+rVV10", "program": "dft"}, "notes": ["A learned potential took the relaxation's first steps, and DFT finished it. No distortion of lower symmetry was looked for, except any that an order of spins or orbitals brings, so the crystal may be unstable against one.", "The hull is built from a list of measured and predicted phases of these elements, in the same method. Most of those were relaxed by a learned potential and then loosely by DFT, which in a few left the potential's cell as it was.", "A label such as Br1 counts that element's sites, in the structure's order.", "The formation energy is relative to bcc Cs, bcc Rb, fcc Ca and solid Br₂.", "Our list of phases has no other structure of this formula, so none was compared.", "The gap of a halide in r²SCAN+rVV10 is typically 25 to 35% too narrow, by our tests."], "values": {"formation_energy_eV_per_atom": -2.154, "energy_above_hull_meV_per_atom": 27, "cohesive_energy_eV_per_atom": 3.55, "band_gap_eV": 4.86, "gap_is_direct": false, "least_direct_gap_eV": 5.0, "density_g_per_cm3": 3.5, "volume_Å3_per_atom": 39.2, "magnetic_order": "none", "dimensions_of_bonding": 3, "is_polar": true, "nearest_neighbours_Å": {"Ca–Br": 2.8, "Rb–Br": 3.42, "Cs–Br": 3.46}, "neighbours": {"Cs": "9 Br (1 at 3.46, 4 at 3.77 and 4 at 3.98 Å)", "Rb": "9 Br (1 at 3.42, 4 at 3.69 and 4 at 3.97 Å)", "Ca": "6 Br (4 at 2.80, 1 at 2.85 and 1 at 2.88 Å) [CaBr₆ octahedron]", "Br1": "1 Ca at 2.88 Å, 1 Rb at 3.42 Å and 4 Cs at 3.98 Å", "Br2": "1 Ca at 2.85 Å, 1 Cs at 3.46 Å and 4 Rb at 3.97 Å", "Br3": "2 Ca at 2.80 Å (177° apart), 2 Rb at 3.69 Å and 2 Cs at 3.77 Å"}, "lowest_mixture_of_other_formulas": [{"formula": "CsCaBr3", "space_group": "I4/mcm", "share_of_atoms": 0.536, "formation_energy_eV_per_atom": -2.256, "structure_is_by_analogy": true}, {"formula": "Rb4CaBr6", "space_group": "R-3c", "share_of_atoms": 0.393, "formation_energy_eV_per_atom": -2.101, "structure_is_from": "Alexandria"}, {"formula": "CsBr", "space_group": "Pm-3m", "share_of_atoms": 0.071, "formation_energy_eV_per_atom": -2.06, "structure_is_from": "the Materials Project"}], "energy_above_that_mixture_meV_per_atom": 27}, "structure": {"cell": {"a": 5.592, "c": 17.548}, "sites": [["Cs", "2a", 0, 0, 0], ["Rb", "2a", 0, 0, 0.281], ["Ca", "2a", 0, 0, 0.64], ["Br", "2a", 0, 0, 0.4761], ["Br", "2a", 0, 0, 0.8027], ["Br", "4b", 0, 0.5, 0.1441]], "relaxed_in": "r²SCAN+rVV10", "before_relaxation": {"source": "a calculated one from the Alexandria database", "space_group": "I4mm", "cell": {"a": 5.723, "c": 17.863}, "sites": [["Cs", "2a", 0, 0, 0], ["Rb", "2a", 0, 0, 0.2839], ["Ca", "2a", 0, 0, 0.642], ["Br", "2a", 0, 0, 0.4793], ["Br", "2a", 0, 0, 0.8029], ["Br", "4b", 0, 0.5, 0.1452]]}}, "notes_on_the_results": {"notes": ["Through its 6 Br, Ca shares corners with 4 Ca (Ca–Br–Ca 177°). That count leaves out Cs and Rb.", "No moments survive from a start with parallel spins.", "The band gap is indirect, from the zone-boundary point k = (0.5, 0.5, 0) to Γ. The least direct gap lies at Γ. Here k is in the reciprocal axes of the conventional cell."], "on_the_method": {"known_error": "On compounds with a large volume per atom in our tests, it missed measured formation enthalpies by 0.06 eV per atom and volumes by 1.7% on average. Its competing phases and elements may have used any of our builds. Put on one zero, their energies agreed within 0.13 meV per atom in nine of ten, but about one magnetic run in fifty ended in another state."}}, "run_times": {"relaxation_and_ground_state": ["The learned potential PET-MAD, first guess at the structure, which DFT may not use (7 atoms): 12 s on 4 vCPUs (AMD EPYC).", "r²SCAN+rVV10 single point (7 atoms, 32 k-points, spin-polarised): 12 s on 4 vCPUs (Intel Xeon).", "r²SCAN+rVV10 relaxation (7 atoms, 32 k-points, 5 steps): 13 s on 4 vCPUs (Intel Xeon).", "r²SCAN+rVV10 relaxation (7 atoms, 147 k-points, 2 steps): 8 s on 16 vCPUs (Intel Xeon).", "r²SCAN+rVV10 single point with band energies, 2 runs (7 atoms, 32 k-points): 15 s (bands at 14 k-points) and 26 s (bands at 50 k-points) on 4 vCPUs (Intel Xeon).", "Together these used 7.3 vCPU-minutes."]}}